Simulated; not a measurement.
{"material": "amorphous SiO₂/largely crystalline HfO₂ with an oxide layer of 75% Ac and 25% Y", "family": "dipole layers between amorphous silica and largely crystalline hafnia", "design": {"dopant": "Y", "codopant": "Ac", "share": 75}, "added_cations_1e14_per_cm2": {"Ac": 5.44, "Y": 1.81}, "method": "Learned potentials made this structure. NEP89 quenched the two films, and PET-MAD relaxed them, and then, with every mass set to 25 u, melted the middle of the stack at 5000 K, held it at 3200 K for 4.5 ps, cooled it to 1400 K in 9 ps and then to 100 K, and relaxed it. r²SCAN at 500 eV (PAW, Γ point, dipole correction) then relaxed it for up to 12 steps, towards 0.12 eV/Å. Atoms tagged 0 stayed where the potentials put them, and those tagged 2 moved as one body. The undoped stacks' and crystalline oxides' values were calculated beforehand in the DFT code, with the same PAW files. A threshold shift is the vacuum step of a blank, which is the same stack with a layer of HfO₂, less this stack's.", "check_against_measurements": "This method missed its check: for six elements, differences between mean shifts were 0.32 V off, where 0.25 was allowed and predicting no change gives 0.44. That supports a large change's direction, and not its size. The other quantities are unchecked. No measured shift was compared for Ac. Measured with Y alone, in other stacks: −0.14 V for 0.1 nm of its oxide, and −0.22 V for 0.7 nm (Zheng et al., IEEE Transactions on Electron Devices, 2022).", "limits": "There is no silicon channel, gate metal or fixed charge, and the layer was put at the interface by hand. The potentials have no explicit long-range electrostatics. PET-MAD's energies favour large dipoles more than r²SCAN's do, so it probably exaggerates differences between layers. The slab's free faces can set its gap. The melt's height is fixed by an assumed volume for each oxide, which the added thickness mostly repeats.", "note": "This is one small glass. Its step scatters from glass to glass by 0.6 to 1.2 V, depending on the layer, so only the mean of many is a prediction. A state's shares are as the DFT code divides it among the atoms, and another division would give other shares.", "zero_of_the_shifts": "The blank only adds HfO₂ to HfO₂, which should shift nothing, yet its vacuum step lies 0.26 ± 0.05 V from that of the stack with no layer, for an unknown cause. So the zero of these shifts is unsure by about that much, and those from the blank were mostly more negative than the measured ones.", "threshold_shift_of_all_cells_V": {"mean": -0.555, "standard_error": 0.07, "cells": 128, "mean_from_the_stack_with_no_layer": -0.291}, "r2SCAN": {"vacuum_step_hafnia_less_silica_eV": 0.203, "slab_gap_eV": 3.273, "highest_filled_state_shares": {"O": 0.93, "Si": 0.0, "Hf": 0.01, "Ac": 0.04, "Y": 0.02}, "lowest_empty_state_shares": {"O": 0.66, "Si": 0.24, "Hf": 0.01, "Ac": 0.06, "Y": 0.04}, "threshold_shift_V": -1.492, "largest_force_left_eV_per_angstrom": 0.091, "dopants": {"Ac": {"effective_coordination_number": 5.75, "oxygen_bond_angstrom": 2.512, "share_of_its_oxygens_on_Si": 0.2, "share_of_its_oxygens_on_Hf": 0.64}, "Y": {"effective_coordination_number": 3.75, "oxygen_bond_angstrom": 2.177, "share_of_its_oxygens_on_Si": 0.14, "share_of_its_oxygens_on_Hf": 0.43}}, "Si_O_Si_bridges": 47, "oxygens_on_one_Si": 3, "O_O_bonds": 0}, "structure_from_the_learned_potentials": {"cell_angstrom": [10.5, 10.5, 30.0], "elements": "O O O Si O Si Si Si Si O O O Si O O Si O O Si O Si O O Si O Si O Si O Si O O O O O Si O O Si O Si O O O O O O Si O O O O O O O Si O Si Si Si Si O Si O O O O O Si O O O O Hf O Hf Hf O O O O O O O O O Hf Hf O O O Hf O Hf O O O O Hf O Hf O O O Hf O Hf Hf O O O O Hf Hf Hf O Hf Hf O Hf O O O Hf Hf Hf O O O Hf O Hf O O O O O O O O Hf O O O Ac Ac O Ac O Ac O O O O Ac O O O O O Y Ac Y O", "tags": "10100111100101111100001100001000111111010101001000010001111010110101010022122122122221112121112222212211211121221221111211112212122111212111122211111111111111111111", "positions_angstrom": [[2.396, 5.216, 10.678], [8.64, 5.703, 7.694], [2.35, 9.849, 9.317], [5.654, 4.928, 6.884], [6.681, 10.021, 8.994], [6.072, 0.99, 9.237], [0.915, 3.616, 13.614], [2.446, 6.508, 11.652], [1.36, 4.711, 9.447], [6.353, 4.644, 8.331], [8.553, 8.902, 7.576], [1.126, 2.366, 12.56], [1.719, 0.686, 8.675], [8.33, 0.614, 12.215], [8.788, 6.054, 11.808], [9.371, 10.065, 11.569], [4.725, 0.801, 10.141], [0.474, 10.457, 11.808], [2.967, 1.622, 6.106], [2.766, 3.223, 5.795], [8.082, 9.222, 9.073], [2.188, 3.916, 8.164], [7.937, 7.757, 9.756], [1.518, 1.236, 11.556], [8.873, 7.211, 5.547], [7.969, 4.474, 8.541], [9.904, 9.843, 5.535], [2.728, 4.519, 6.749], [9.813, 3.124, 18.654], [0.227, 0.651, 6.076], [0.451, 7.987, 6.916], [4.494, 1.259, 5.613], [8.27, 3.195, 12.108], [9.172, 10.053, 9.956], [8.216, 4.519, 10.086], [2.944, 8.372, 9.458], [1.48, 1.613, 9.996], [6.482, 7.43, 11.818], [8.563, 2.838, 6.153], [3.03, 0.718, 12.112], [8.208, 5.837, 6.123], [7.103, 1.835, 10.158], [2.876, 1.287, 7.7], [5.831, 1.521, 12.407], [8.455, 3.114, 7.767], [5.592, 3.574, 6.019], [0.113, 4.093, 10.301], [9.53, 8.482, 6.362], [0.432, 0.506, 7.692], [6.58, 5.996, 6.076], [1.726, 0.815, 5.414], [2.063, 7.826, 10.731], [4.114, 5.325, 7.01], [0.811, 6.047, 8.703], [7.326, 1.817, 5.738], [8.022, 7.378, 11.307], [4.882, 9.49, 12.178], [4.66, 0.545, 11.728], [5.008, 7.991, 11.508], [1.43, 6.865, 7.451], [7.4, 1.885, 11.754], [1.761, 5.754, 6.3], [9.281, 4.409, 11.373], [10.315, 4.54, 12.79], [8.563, 4.352, 5.467], [3.974, 6.921, 12.202], [5.712, 1.647, 7.851], [4.496, 8.198, 9.967], [5.797, 2.002, 6.28], [8.933, 8.553, 12.067], [2.737, 7.598, 8.081], [9.898, 2.016, 5.772], [8.221, 2.894, 22.773], [9.695, 9.893, 24.157], [4.388, 4.898, 19.848], [9.696, 2.893, 24.157], [1.857, 8.143, 23.054], [6.973, 8.161, 20.915], [0.49, 4.641, 24.525], [2.97, 6.393, 22.77], [4.279, 9.893, 18.977], [5.691, 6.395, 22.576], [8.549, 1.144, 24.586], [3.298, 4.643, 24.584], [8.219, 6.396, 22.774], [1.717, 2.534, 18.886], [5.697, 3.027, 20.324], [3.314, 1.151, 18.287], [0.49, 8.144, 24.528], [0.93, 6.941, 15.949], [5.69, 9.893, 22.576], [5.738, 9.737, 20.405], [5.02, 4.484, 15.37], [0.416, 6.523, 20.515], [0.444, 2.892, 22.569], [5.739, 1.143, 24.533], [2.973, 2.893, 22.769], [8.55, 8.145, 24.586], [4.444, 2.892, 24.16], [4.139, 1.932, 19.918], [7.108, 1.144, 23.061], [3.297, 1.144, 24.583], [1.948, 1.292, 16.601], [9.647, 1.117, 16.701], [7.109, 4.644, 23.06], [9.55, 1.136, 20.532], [5.749, 6.335, 20.445], [0.269, 9.963, 20.418], [0.441, 9.892, 22.571], [6.824, 4.691, 20.992], [0.442, 6.394, 22.571], [8.551, 4.646, 24.585], [8.382, 8.048, 19.052], [7.106, 8.145, 23.063], [1.86, 4.642, 23.054], [6.596, 3.179, 18.594], [2.941, 8.264, 19.25], [2.649, 4.358, 18.829], [1.361, 4.563, 20.725], [4.441, 9.893, 24.161], [9.478, 6.088, 19.205], [3.729, 3.244, 17.561], [3.648, 7.634, 17.515], [10.372, 5.954, 17.339], [1.858, 1.144, 23.054], [9.695, 6.394, 24.157], [1.658, 8.188, 20.919], [5.739, 4.642, 24.53], [6.634, 1.107, 20.778], [4.442, 6.392, 24.16], [5.694, 2.892, 22.576], [0.441, 2.604, 16.931], [9.191, 7.731, 17.19], [6.846, 9.507, 18.653], [3.297, 8.143, 24.582], [4.445, 7.944, 20.53], [0.49, 1.144, 24.525], [1.714, 6.493, 18.929], [9.568, 9.745, 18.759], [9.059, 5.224, 16.079], [0.368, 2.637, 20.422], [2.969, 9.894, 22.77], [8.218, 9.894, 22.773], [5.738, 8.143, 24.535], [6.717, 5.208, 16.851], [3.881, 2.552, 15.268], [1.381, 4.546, 17.204], [0.443, 9.564, 16.609], [1.554, 1.073, 20.984], [9.816, 6.759, 14.176], [3.171, 8.85, 14.909], [2.353, 4.262, 13.953], [1.568, 6.817, 12.97], [0.148, 9.031, 14.248], [3.416, 6.442, 15.302], [4.635, 0.726, 16.745], [5.802, 7.239, 15.85], [1.748, 9.9, 18.815], [9.669, 8.161, 20.664], [0.288, 3.074, 14.975], [5.223, 9.026, 16.929], [8.118, 1.304, 18.538], [1.98, 9.069, 13.271], [6.714, 6.717, 18.748]]}, "structure_after_r2SCAN": {"cell_angstrom": [10.5, 10.5, 30.0], "elements": "O O O Si O Si Si Si Si O O O Si O O Si O O Si O Si O O Si O Si O Si O Si O O O O O Si O O Si O Si O O O O O O Si O O O O O O O Si O Si Si Si Si O Si O O O O O Si O O O O Hf O Hf Hf O O O O O O O O O Hf Hf O O O Hf O Hf O O O O Hf O Hf O O O Hf O Hf Hf O O O O Hf Hf Hf O Hf Hf O Hf O O O Hf Hf Hf O O O Hf O Hf O O O O O O O O Hf O O O Ac Ac O Ac O Ac O O O O Ac O O O O O Y Ac Y O", "tags": "10100111100101111100001100001000111111010101001000010001111010110101010022122122122221112121112222212211211121221221111211112212122111212111122211111111111111111111", "positions_angstrom": [[2.407, 5.203, 10.652], [8.64, 5.703, 7.694], [2.34, 9.834, 9.286], [5.654, 4.928, 6.884], [6.681, 10.021, 8.994], [6.061, 0.983, 9.246], [0.822, 3.502, 13.636], [2.457, 6.483, 11.65], [1.354, 4.708, 9.457], [6.353, 4.644, 8.331], [8.553, 8.902, 7.576], [1.067, 2.304, 12.525], [1.719, 0.686, 8.675], [8.364, 0.604, 12.178], [8.79, 6.03, 11.77], [9.396, 10.033, 11.557], [4.711, 0.778, 10.133], [0.503, 10.376, 11.788], [2.967, 1.622, 6.106], [2.766, 3.223, 5.795], [8.082, 9.222, 9.073], [2.188, 3.916, 8.164], [7.939, 7.748, 9.732], [1.524, 1.173, 11.563], [8.873, 7.211, 5.547], [7.969, 4.474, 8.541], [9.904, 9.843, 5.535], [2.728, 4.519, 6.749], [9.389, 2.89, 18.685], [0.227, 0.651, 6.076], [0.451, 7.987, 6.916], [4.494, 1.259, 5.613], [8.223, 3.186, 12.1], [9.19, 10.038, 9.937], [8.22, 4.489, 10.074], [2.949, 8.366, 9.466], [1.484, 1.586, 10.003], [6.492, 7.41, 11.786], [8.563, 2.838, 6.153], [3.043, 0.689, 12.128], [8.208, 5.837, 6.123], [7.099, 1.83, 10.145], [2.876, 1.287, 7.7], [5.848, 1.467, 12.387], [8.455, 3.114, 7.767], [5.592, 3.574, 6.019], [0.106, 4.089, 10.295], [9.53, 8.482, 6.362], [0.432, 0.506, 7.692], [6.58, 5.996, 6.076], [1.726, 0.815, 5.414], [2.079, 7.81, 10.73], [4.114, 5.325, 7.01], [0.811, 6.047, 8.703], [7.326, 1.817, 5.738], [8.033, 7.36, 11.284], [4.902, 9.46, 12.156], [4.663, 0.511, 11.722], [5.012, 7.961, 11.49], [1.43, 6.865, 7.451], [7.396, 1.854, 11.746], [1.761, 5.754, 6.3], [9.264, 4.382, 11.384], [10.254, 4.463, 12.805], [8.563, 4.352, 5.467], [4.005, 6.856, 12.138], [5.712, 1.647, 7.851], [4.507, 8.202, 9.945], [5.797, 2.002, 6.28], [8.926, 8.536, 12.037], [2.737, 7.598, 8.081], [9.898, 2.016, 5.772], [7.829, 2.646, 22.801], [9.303, 9.645, 24.185], [4.085, 4.819, 19.781], [9.305, 2.645, 24.185], [1.466, 7.895, 23.082], [6.663, 7.906, 20.952], [0.099, 4.393, 24.553], [2.579, 6.145, 22.798], [3.845, 9.875, 19.226], [5.3, 6.147, 22.604], [8.158, 0.896, 24.614], [2.907, 4.395, 24.612], [7.827, 6.148, 22.802], [1.228, 2.208, 18.834], [5.306, 2.862, 20.336], [2.919, 0.991, 18.312], [0.098, 7.896, 24.556], [0.795, 6.813, 15.979], [5.299, 9.645, 22.604], [5.404, 9.473, 20.419], [4.873, 4.219, 15.439], [0.101, 6.292, 20.524], [0.052, 2.644, 22.597], [5.347, 0.895, 24.561], [2.581, 2.645, 22.797], [8.158, 7.897, 24.614], [4.053, 2.644, 24.188], [3.476, 2.262, 19.872], [6.716, 0.896, 23.089], [2.906, 0.896, 24.611], [1.599, 1.021, 16.636], [9.272, 1.0, 16.649], [6.718, 4.396, 23.088], [9.147, 0.893, 20.576], [5.462, 6.132, 20.454], [-0.111, 9.738, 20.436], [0.05, 9.644, 22.598], [6.465, 4.44, 21.025], [0.05, 6.146, 22.599], [8.159, 4.398, 24.613], [8.065, 7.803, 19.027], [6.714, 7.897, 23.091], [1.468, 4.394, 23.082], [6.178, 2.969, 18.612], [2.606, 8.09, 19.29], [2.399, 3.999, 18.956], [1.002, 4.305, 20.752], [4.05, 9.645, 24.188], [9.205, 5.872, 19.17], [3.302, 3.014, 17.477], [3.33, 7.582, 17.537], [10.231, 5.82, 17.362], [1.467, 0.896, 23.081], [9.303, 6.146, 24.185], [1.319, 7.965, 20.968], [5.348, 4.395, 24.558], [6.116, 0.916, 20.725], [4.051, 6.144, 24.188], [5.302, 2.644, 22.603], [0.115, 2.432, 16.97], [8.896, 7.521, 17.162], [6.449, 9.227, 18.654], [2.905, 7.895, 24.61], [4.145, 7.729, 20.512], [0.098, 0.896, 24.553], [1.414, 6.32, 18.971], [9.174, 9.554, 18.772], [9.026, 5.021, 16.019], [-0.047, 2.395, 20.426], [2.578, 9.646, 22.798], [7.827, 9.646, 22.801], [5.346, 7.895, 24.563], [6.625, 4.978, 16.87], [3.629, 2.315, 15.291], [1.063, 4.311, 17.356], [0.072, 9.438, 16.659], [1.172, 0.84, 21.004], [9.728, 6.662, 14.213], [3.316, 8.742, 14.896], [2.241, 4.173, 13.961], [1.592, 6.756, 12.971], [0.125, 8.941, 14.236], [3.306, 6.194, 15.364], [4.334, 0.555, 16.863], [5.58, 7.01, 15.92], [1.343, 9.654, 18.839], [9.337, 7.919, 20.652], [0.23, 2.856, 14.957], [4.874, 8.854, 16.809], [7.711, 1.072, 18.518], [1.988, 8.981, 13.378], [6.468, 6.439, 18.782]]}, "run_times": ["melt and quench of 2 cells with the learned potential PET-MAD, 64 runs (164 atoms): 2,298 to 8,428 s each on 4 vCPUs (AMD EPYC, Intel Xeon).", "r²SCAN relaxation, 128 runs (164 atoms): 363 to 3,059 s each on 16 vCPUs (AMD EPYC, Intel Xeon).", "HSE06 single point, 4 runs (164 atoms): 1,008 to 1,417 s each on 16 vCPUs (AMD EPYC, Intel Xeon)."]}